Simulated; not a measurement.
{"formula": "Ba3SrRh2O9", "space_group": "P-3m1", "property": "magnetic ordering temperature, exchange couplings and magnons", "method": {"name": "r²SCAN linear response, with a classical Monte Carlo", "program": "The DFT code and UppASD 6.0.2"}, "notes": ["These values belong to the calculated collinear order, which may well not be the real one, and another order would have others.", "The spins are turned slightly, with all the electrons free to relax, and the energy is mapped on E = −Σ J e·e over pairs of unit vectors, so a positive J favours parallel spins.", "The Curie–Weiss temperature is much rougher than an ordering temperature, and can have the wrong sign where couplings compete.", "A coupling's neighbours are the number of such pairs that an atom of its first site has, on average.", "An element's sites are numbered as they come in the structure.", "The remaining notes are on the crystal's structure and ground state.", "Without a U, r²SCAN can turn an insulating oxide or halide with moments into a metal.", "r²SCAN can give a metal moments that are too large, or that the real one lacks, and can choose the wrong order."], "caution": "Some of these results are doubtful; see the notes after them.", "structure": {"cell": {"a": 5.856, "c": 7.378}, "sites": [["Ba", "1a", 0, 0, 0], ["Ba", "2d", "1/3", "2/3", 0.3162], ["Sr", "1b", 0, 0, 0.5], ["Rh", "2d", "1/3", "2/3", 0.8457], ["O", "3e", 0.5, 0, 0], ["O", "6i", 0.1813, 0.8187, 0.6968]], "relaxed_in": "r²SCAN", "starting_structure": "a calculated one from the Alexandria database"}, "values": {"curie_temperature_K": 259, "mean_field_temperature_K": 561, "curie_weiss_temperature_K": 561, "model_keeps_the_order": true, "magnon_bandwidth_meV": 286, "spin_wave_stiffness_meV_Å2": 205, "exchange_stiffness_pJ_per_m": 1.5, "mean_spins_with_what_they_induce_μB": {"Rh": 2.0}, "chief_couplings": [{"pair": "Rh–Rh", "distance_Å": 4.08, "neighbours": 3, "J_meV": 48.6}, {"pair": "Rh–Rh", "distance_Å": 5.86, "neighbours": 6, "J_meV": 0.6}, {"pair": "Rh–Rh", "distance_Å": 6.12, "neighbours": 3, "J_meV": 1.6}, {"pair": "Rh–Rh", "distance_Å": 7.14, "neighbours": 3, "J_meV": -2.1}]}, "ground_state": {"method": "r²SCAN", "program": "dft", "energy_above_hull_meV_per_atom": 2, "magnetic_order": "ferromagnetic", "kind_of_order_is_decided_in_this_method": false}, "notes_on_the_results": {"notes": ["An oxide or a halide without a gap is often a false metal, whose couplings can be far from the real crystal's.", "In this calculation it is a metal. The moments on O1 (0.26 μB) and O2 (0.15 μB) count as induced, and not as spins. Induced moments are by Hirshfeld's partitioning.", "All of one atom's couplings add up to: Rh +145 meV. The model fades them out between 12 and 24 Å, and each sum is of the faded ones, though the chief couplings are given whole.", "In the model this order is stable against every small turn, so no spiral, canting or other order lies lower.", "The magnons are from linear spin-wave theory without anisotropy. Their stiffness is the geometric mean of three principal values that run from 63 to 370 meV Å². The higher magnons would be broadened by the electrons' spin flips.", "The response is on a k-mesh of 525 points, with a smearing of 0.1 eV.", "A metal's distant couplings converge slowly. In our test on 142 metals of up to 16 atoms, by the force theorem, a k-mesh 1.5 times as fine, with the couplings faded out by 36 Å, changed the mean-field temperature by a median 1%. It changed those stiffnesses and magnon speeds that we would give as values by a median 3%, and one in ten by over 14%, and it reversed the order's stability against small turns in 9 of the metals.", "The remaining notes are on the crystal's structure and ground state.", "The magnetic order is undecided, since the lowest states are too close to rank with confidence.", "The Rh ions lie on a symmetry axis and, by a rough count from the net moment, may have their d level partly filled, and no run started from a Jahn–Teller distortion that alternates from ion to ion. So r²SCAN could have missed a gap that needs such a distortion, or an order of the orbitals or charges.", "The ground state leaves out spin–orbit coupling, which is strong on Rh, and can change or remove the moments, and with them the order and any gap."]}, "run_times": {"this_property": ["r²SCAN single point (15 atoms, 100 k-points, spin-polarised, light settings): 14 s on 4 vCPUs (AMD EPYC).", "r²SCAN single point with exchange couplings (15 atoms, 525 k-points, spin-polarised): 10 min on 8 vCPUs (Intel Xeon).", "UppASD, classical Heisenberg Monte Carlo temperature scan with the model's ground state and spin waves (2 spins and 513 couplings per cell, supercells of some thousands of spins): 3.3 min on 2 vCPUs (AMD EPYC).", "Together these used 91 vCPU-minutes."]}}